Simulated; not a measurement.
{"formula": "VCoRh2", "space_group": "P4/mmm", "property": "magnetic moments under pressure", "method": {"name": "r²SCAN, from cells of slightly less and more volume with the shape and atoms relaxed, at 0 K", "program": "dft", "known_error": "In our tests of r²SCAN on three strongly magnetic metals, the net moment's fall with pressure was within 12% of the measured one in two of them, but three times too small in YFe₂, and in 29 crystals whose d ln m/d ln V was 1 or more, another meta-GGA found no magnetic order in half, and typically differed by a factor of two in the rest."}, "notes": ["The remaining notes are on the crystal's structure and ground state.", "r²SCAN puts the magnetic metals Cr, Fe and Co too low in energy beside many of their compounds, so one that has been made can seem unstable, most of all where that element is among its competing phases.", "r²SCAN can give a metal moments that are too large, or that the real one lacks, and can choose the wrong order."], "caution": "Some of these results are doubtful; see the notes after them.", "values": {"log_moment_slope_with_log_volume": 2.1, "hydrostatic_bulk_modulus_GPa": 222}, "structure": {"cell": {"a": 3.803, "c": 3.577}, "sites": [["V", "1a", 0, 0, 0], ["Co", "1c", 0.5, 0.5, 0], ["Rh", "2e", 0, 0.5, 0.5]], "relaxed_in": "r²SCAN", "starting_structure": "a calculated one from the Alexandria database"}, "ground_state": {"method": "r²SCAN", "program": "dft", "energy_above_hull_meV_per_atom": 27, "magnetic_order": "ferrimagnetic"}, "notes_on_the_results": {"notes": ["With 2% less and more volume (steps of 0.02 in ln V), and the shape and atoms relaxed, in the same magnetic order, the pressure changes by +4.59 and −4.29 GPa, which is a bulk modulus of 222 GPa. Each 1% of volume changes a by 0.38% and c by 0.23%.", "The integral of the spin density's size, which is 1.04 μB per atom, changes by −4.36% when squeezed and by +4.04% when stretched, so d ln m/d ln V is 2.10. The net moment changes by −0.014 and +0.004 μB per formula unit.", "Its elastic constants didn't settle whether the structure is mechanically stable, and these results are for it with its symmetry kept."]}, "run_times": {"this_property": ["r²SCAN relaxation in a fixed cell, 7 runs (4 atoms, 4,056 k-points, spin-polarised, 1 step): 17 to 34 s each on 16 vCPUs (Intel Xeon), summing to 2.7 min."]}}